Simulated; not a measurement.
{"formula": "Ba3ZnW2O9", "space_group": "C2", "property": "Bader charges", "method": {"name": "r²SCAN+U (U = 3 eV on W), with Bader's analysis of the density", "program": "our DFT code", "known_error": "In our tests on over 100 crystals, our DFT code's and VASP's mean charges of an element differed by 0.01 e in the median, and by about 0.3 e at most, in perchlorates, where our DFT code's match a calculation with all the electrons."}, "notes": ["Sites are numbered by element in the order of the structure's list, and are given only where an element's atoms differ by 0.05 e or more.", "A Bader charge is not an oxidation state: in a salt it's usually smaller, and in an alloy it also counts how the atoms share the space.", "Our own script averages the atoms' charges, and gives any maximum of the density on a bond between two like atoms of a non-metal or metalloid to those atoms.", "The values leave out spin–orbit coupling.", "The remaining notes are on the crystal's structure and ground state.", "The gap in r²SCAN+U may be too narrow, but a U on Mo or W can also open a gap in a crystal that is really a metal.", "The magnetic orders were compared without spin–orbit coupling, which is strong on W, and can change which is lowest.", "r²SCAN+U can choose the wrong magnetic order, or give one to a crystal that really has none.", "A U can give moments to a compound with one d electron that really has none, as it does the metal SrVO₃, and VO₂, whose ions really pair.", "With a U, an order of the d orbitals can distort a crystal far more than it really does."], "caution": "The crystal's structure or ground state is in some doubt; see the notes after the results.", "structure": {"cell": {"a": 10.057, "b": 5.728, "c": 7.068, "beta": 90.81}, "sites": [["Ba", "2a", 0, 0, 0], ["Ba", "4c", 0.1667, 0.5058, 0.3411], ["Zn", "2b", 0, 0.9978, 0.5], ["W", "4c", 0.166, 0.5041, 0.8288], ["O", "2a", 0, 0.503, 0], ["O", "4c", 0.0869, 0.7494, 0.676], ["O", "4c", 0.0879, 0.2665, 0.6823], ["O", "4c", 0.1724, 0.0101, 0.3259], ["O", "4c", 0.2471, 0.7336, 0.0018]], "relaxed_in": "r²SCAN+U (U = 3 eV on W)", "starting_structure": "a calculated one from the Alexandria database"}, "values": {"mean_charges_e": {"Ba": 1.59, "Zn": 1.41, "W": 2.8, "O": -1.31}, "charges_of_unlike_sites_e": {"O1": -1.35, "O2": -1.3, "O3": -1.27, "O4": -1.32, "O5": -1.33}, "mean_basin_volumes_Å3": {"Ba": 21.2, "Zn": 8.8, "W": 9.6, "O": 12.5}}, "ground_state": {"method": "r²SCAN+U", "program": "our DFT code", "energy_above_hull_meV_per_atom": 46, "magnetic_order": "antiferromagnetic"}, "notes_on_the_results": {"notes": ["The remaining notes are on the crystal's structure and ground state.", "The crystal's relaxation began in space group P-3m1 with 15 atoms in the primitive cell, and didn't keep that symmetry.", "The lowest calculated mixture of competing phases rests on the fitted energy of W, with which that metal's compounds are usually off by 0.1 eV for each of its atoms, and seldom by over 0.3. Alloys and other metal-rich compounds of W are left out in r²SCAN+U, and one of them might lower the mixture."]}, "run_times": {"this_property": ["Our DFT code, r²SCAN+U single point with Bader charges (30 atoms, 120 k-points, spin-polarised): 3.0 min on 16 vCPUs (AMD EPYC)."]}}